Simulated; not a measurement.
{"formula": "C2H4Li2N2O6S", "space_group": "P2_1/c", "property": "band gap", "method": {"name": "HSE06, without phonons or spin–orbit coupling, but for the values that name the coupling", "program": "dft", "known_error": "In our tests on crystals other than halides to which it gave 4 to 6 eV, HSE06 missed 14 measured band gaps by 0.4 eV on average, nearly always too narrow, and 28 edges of absorption by as much, either way."}, "notes": ["Coordinates of k are in the reciprocal axes of the conventional cell."], "structure": {"cell": {"a": 7.205, "b": 11.042, "c": 9.683, "beta": 124.25}, "sites": [["Li", "4e", 0.2116, 0.0497, 0.1834], ["Li", "4e", 0.2103, 0.0128, 0.5017], ["C", "4e", 0.3009, 0.6281, 0.4996], ["C", "4e", 0.4773, 0.0885, 0.8381], ["O", "4e", 0.0613, 0.6223, 0.062], ["O", "4e", 0.1186, 0.5938, 0.4689], ["O", "4e", 0.1401, 0.5709, 0.8002], ["O", "4e", 0.2955, 0.1934, 0.0796], ["O", "4e", 0.3419, 0.1515, 0.4244], ["O", "4e", 0.4782, 0.0237, 0.734], ["N", "4e", 0.2987, 0.1321, 0.8293], ["N", "4e", 0.3401, 0.6999, 0.4064], ["H", "4e", 0.0162, 0.1941, 0.5032], ["H", "4e", -0.0203, 0.5879, 0.7485], ["H", "4e", 0.159, 0.6509, 0.1775], ["H", "4e", 0.2104, 0.6511, 0.8307], ["S", "4e", 0.3887, 0.2243, 0.9851]], "relaxed_in": "r²SCAN+rVV10", "starting_structure": "a measured one from the Crystallography Open Database"}, "values": {"band_gap_eV": 4.91, "gap_type": "direct", "valence_top_at": "zone-boundary point k = (0.5, 0, 0)", "conduction_bottom_at": "zone-boundary point k = (0.5, 0, 0)", "least_direct_gap_eV": 4.91, "band_gap_with_spin_orbit_eV": 4.91}, "ground_state": {"method": "r²SCAN+rVV10", "program": "dft", "energy_above_hull_meV_per_atom": 139, "band_gap_eV": 3.82, "magnetic_order": "none"}, "notes_on_the_results": {"notes": ["Spin–orbit coupling doesn't change the gap in r²SCAN on this structure, and so is taken not to change HSE06's."]}, "run_times": {"this_property": ["HSE06 single point with band energies (68 atoms, 8 k-points, bands at 5 k-points): 36 s on 16 vCPUs (AMD EPYC).", "r²SCAN single point, 2 runs (68 atoms): 13 s (20 k-points) and 20 s (60 k-points) on 16 vCPUs (AMD EPYC).", "r²SCAN single point with band energies, 3 runs (68 atoms, 20 k-points): from 16 s (bands at 17 k-points) to 37 s (bands at 68 k-points) on 16 vCPUs (AMD EPYC), summing to 71 s.", "r²SCAN+SOC single point with band energies (68 atoms, 20 k-points, with a search for the band edges over many further k-points): 54 s on 16 vCPUs (AMD EPYC).", "Together these used 52 vCPU-minutes.", "Of these, the runs added for a study of the band edges with spin–orbit coupling (methods run: r²SCAN, r²SCAN+SOC) used 42 vCPU-minutes.", "A calculation may also rest on runs that weren't added for it."]}}